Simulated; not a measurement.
{"formula": "BaSrIn", "space_group": "I4mm", "property": "optical response and colour of a metal", "method": {"name": "r²SCAN", "program": "dft", "known_error": "In our tests on 21 metals, its reflectance near 633 nm missed the measured one by 4 percentage points in the median, but by 19 to 28 in copper, TiN and AuAl₂, and in an earlier test by 38 in VN."}, "notes": ["The spectrum is that of independent particles, without local fields or spin–orbit coupling. The free electrons' damping isn't calculated, but taken as 0.1 eV. The transitions between bands are smeared by 0.1 eV, and their lifetimes, which would smooth peaks and dips, are left out.", "A reflectance is a flat surface's at normal incidence, and the colour is that of its mirror reflection in daylight. They and ε are means over polarisations. The film is free-standing and has that mean ε, and the sunlight is AM1.5G. The sphere is far smaller than the wavelength, and a value for a range is a mean over photon energy.", "These are the figures of the magnetic order that is given, and can change much with that order. The plasma energy and colour can be far off if the moments are false.", "The lowest plasmon is taken as the first energy at which ε₁ rises through zero with an ε₂ under 2, or under 5 if that zero is sharp. The strongest peak of energy loss can lie far higher. Over 8 eV ε₁ often grazes zero, so the plasmon can be many eV wide, and another zero could have counted. Its energy hasn't been tested against measurement."], "caution": "The crystal's structure or ground state is in some doubt; see the notes after the results.", "values": {"unscreened_plasma_energy_of_free_electrons_eV": 3.2, "least_unscreened_plasma_energy_over_polarisations_eV": 2.52, "polarisation_of_plasmon_and_onset": "across c", "lowest_plasmon_eV": 8.65, "interband_onset_eV": null, "reflectance_percent": {"450 nm": 41, "550 nm": 51, "633 nm": 57, "650 nm": 58}, "permittivity_at_633_nm": {"ε1": -5.6, "ε2": 8.5}, "interband_ε2": {"0.5 eV": 39, "0.75 eV": 42, "1 eV": 25, "1.25 eV": 21, "1.5 eV": 14, "2 eV": 8.0, "3 eV": 5.7, "5 eV": 3.2}, "plasmonic_quality_−ε1/ε2_at_633_nm": 0.66, "colour_CIELAB": {"L*": 77, "a*": 0, "b*": 10, "C*": 10}, "sunlight_absorbed_by_an_opaque_piece_percent": 42, "daylight_through_a_10_nm_film_percent": 48, "width_of_hyperbolic_range_eV": 0.0, "absorption_of_a_small_sphere_in_water_um2_per_um3": {"400 to 700 nm": 38, "700 to 1350 nm": 8.2}, "mean_interband_ε2_from_800_to_2500_nm": 28}, "structure": {"cell": {"a": 4.205, "c": 15.08}, "sites": [["Ba", "2a", 0, 0, 0], ["Sr", "2a", 0, 0, 0.2612], ["In", "2a", 0, 0, 0.6423]], "relaxed_in": "r²SCAN", "starting_structure": "a calculated one from the Alexandria database"}, "ground_state": {"method": "r²SCAN", "program": "dft", "energy_above_hull_meV_per_atom": 37, "magnetic_order": "ferromagnetic", "kind_of_order_is_decided_in_this_method": false}, "notes_on_the_results": {"notes": ["The free electrons' plasma energy is 3.20 eV (3.5 across c and 2.5 along c). The plasmon is given for light polarised across c, where the crystal conducts best. With the transitions between bands, the lowest plasmon lies at 8.65 eV, where that polarisation's ε₁ rises through zero and ε₂, with the free electrons' part, is 0.36.", "Up to 8 eV, the mean ε₂ of the transitions between bands has a local peak of 45 at 0.6 eV. For light polarised across c, the ε₂ of the transitions between bands is already over 1 at 0.3 eV, the lowest energy that is looked at, so no onset is given. A clear window, in which it stays under 1 just above the plasmon, is looked for only where the plasmon lies under 5 eV.", "At 633 nm, by axis, ε is −7.2 + 8.3i across c and −2.4 + 8.8i along c. Depending on the polarisation, it reflects 63% across c and 47% along c, a contrast of 16 points.", "The absorption of a small sphere of it in water has no strong, clear peak between 0.5 and 5 eV, but rises to 113 μm² per μm³ by 5 eV. The sphere's plasmon needs ε₁ near −3.5 and a small ε₂.", "From 0.40 eV to 0.84 eV, ε₁ is negative for one polarisation and positive for another, and that is the widest of several such stretches. But to count as hyperbolic it has to be larger in size than ε₂ in both, and no such range is 0.05 eV wide. Within that stretch it comes nearest at 0.49 eV, where ε is −18 + 54i across c and 11 + 33i along c.", "The remaining notes are on the crystal's structure and ground state.", "Another structure of this formula, one from Alexandria in space group Pnma, lies 15 meV per atom below the crystal.", "The magnetic order is undecided, since no order with opposed spins was tried. DFT often gives a metal weak moments that the real one lacks, so this one's may not be real."]}, "run_times": {"this_property": ["r²SCAN single point with independent-particle optics (3 atoms, 1,728 k-points, 64 bands, k·p interpolation between the k-points, spin-polarised): 3.0 min on 4 vCPUs (AMD EPYC)."]}}